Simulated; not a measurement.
{"formula": "HfNi3", "space_group": "R-3m", "property": "Seebeck coefficient against doping and temperature", "of": {"carriers": "electrons"}, "method": {"name": "Boltzmann equation at a constant relaxation time, on r²SCAN's bands with spin–orbit coupling", "program": "The DFT code and BoltzTraP2 26.3.1", "known_error": "In our tests on six undoped semimetals at 300 K, it had the wrong sign in four, and missed the measured coefficients by 9 to 177 μV/K. In later tests with the DFT code on ScAs and WSi₂, whose bands overlap by over 1 eV, it had the right signs, and missed their small coefficients by up to 7 μV/K. Our only test on a doped crystal whose bands overlap by over 0.1 eV in r²SCAN was Cu₃SbSe₄, which is really a semiconductor, and there it missed measured coefficients by up to 340 μV/K."}, "notes": ["BoltzTraP2 interpolated the bands from 732 k-points that symmetry leaves distinct, and misses further points near the edges by about 2 meV.", "Each mass is that of one parabolic band with as many electrons and the same conductivity or Seebeck coefficient. Those are of the electrons alone, and count the undoped crystal's own among them.", "The values without an axis are for grains of all orientations side by side.", "While one sign of carrier conducts, the coefficient depends on how the relaxation time changes with energy, and not on its length. The second set of values has scattering in proportion to the density of states, which in doped crystals missed measurements by more, nearly always falling short, and sometimes had the wrong sign. Among undoped semimetals it had the measured sign in CoSi, NbP, NbAs, TaAs and ScAs, but on r²SCAN's bands not in Fe₂VAl.", "Doping only moves the Fermi level in the static crystal's bands, which is crude at 10²¹ per cm³. Phonon drag and polarons are left out, and whether the crystal can be so doped or so heated isn't calculated."], "caution": "Some of these results are doubtful; see the notes after them.", "values": {"net_doping_per_cm3": [1e+18, 1e+19, 1e+20, 1e+21], "seebeck_coefficient_microvolt_per_K": {"300 K": [-18, -18, -18, -16], "600 K": [-14, -14, -15, -20], "900 K": [-5, -5, -6, -13]}, "seebeck_coefficient_with_scattering_by_density_of_states_microvolt_per_K": {"300 K": [85, 85, 82, 50], "600 K": [92, 93, 94, 90], "900 K": [73, 73, 75, 83]}, "seebeck_coefficient_by_axis_microvolt_per_K": {"a": {"300 K": [-3, -3, -3, -6], "600 K": [3, 3, 2, -4], "900 K": [11, 11, 10, 3]}, "c": {"300 K": [-38, -38, -38, -29], "600 K": [-40, -41, -41, -39], "900 K": [-31, -31, -32, -35]}}, "conductivity_over_relaxation_time_1e18_per_ohm_m_s": {"300 K": [89, 89, 90, 99], "600 K": [90, 90, 90, 97], "900 K": [94, 94, 94, 97]}, "conductivity_over_relaxation_time_by_axis_1e18_per_ohm_m_s": {"a": {"300 K": [77, 77, 78, 80], "600 K": [81, 81, 81, 81], "900 K": [85, 85, 85, 84]}, "c": {"300 K": [110, 110, 120, 140], "600 K": [110, 110, 110, 130], "900 K": [110, 110, 110, 120]}}, "undoped_seebeck_coefficient_microvolt_per_K": {"300 K": -18, "600 K": -14, "900 K": -5}, "undoped_seebeck_coefficient_with_scattering_by_density_of_states_microvolt_per_K": {"300 K": 85, "600 K": 92, "900 K": 73}, "undoped_seebeck_coefficient_by_axis_microvolt_per_K": {"a": {"300 K": -3, "600 K": 3, "900 K": 11}, "c": {"300 K": -38, "600 K": -40, "900 K": -31}}, "undoped_conductivity_over_relaxation_time_1e18_per_ohm_m_s": {"300 K": 89, "600 K": 90, "900 K": 94}, "undoped_conductivity_over_relaxation_time_by_axis_1e18_per_ohm_m_s": {"a": {"300 K": 77, "600 K": 81, "900 K": 85}, "c": {"300 K": 110, "600 K": 110, "900 K": 110}}, "undoped_carriers_of_each_sign_per_cm3": {"300 K": 9.7e+20, "600 K": 1.1e+21, "900 K": 1.2e+21}, "fermi_level_above_the_conduction_band_bottom_eV": {"300 K": [0.07, 0.07, 0.08, 0.11], "600 K": [0.05, 0.05, 0.05, 0.1], "900 K": [0.03, 0.03, 0.03, 0.08]}, "conductivity_mass_in_electron_masses": {"300 K": [1.0, 1.0, 1.0, 1.3], "600 K": [1.3, 1.3, 1.3, 1.5], "900 K": [1.5, 1.5, 1.5, 1.7]}, "seebeck_mass_in_electron_masses": {"300 K": [3.3, 3.3, 3.3, 3.1], "600 K": [3.1, 3.1, 3.1, 2.9], "900 K": [2.8, 2.8, 2.7, 2.6]}, "highest_power_factor_over_relaxation_time_1e10_W_per_m_K2_s": {"300 K": 3.0, "600 K": 3.7, "900 K": 1.7}, "doping_at_that_power_factor_per_cm3": {"300 K": 4e+20, "600 K": 1e+21, "900 K": 1e+21}, "seebeck_coefficient_at_that_power_factor_microvolt_per_K": {"300 K": -18, "600 K": -20, "900 K": -13}, "overlap_of_these_bands_eV": 0.59}, "structure": {"cell": {"a": 5.235, "c": 19.082}, "sites": [["Hf", "3a", 0, 0, 0], ["Hf", "6c", 0, 0, 0.2185], ["Ni", "9e", 0.5, 0, 0], ["Ni", "18h", 0.1551, 0.8449, 0.5567]], "relaxed_in": "r²SCAN", "starting_structure": "a calculated one from the Materials Project"}, "ground_state": {"method": "r²SCAN", "program": "dft", "energy_above_hull_meV_per_atom": 0, "magnetic_order": "none"}, "notes_on_the_results": {"notes": ["The undoped crystal's own electrons and holes change the coefficient by 10 μV/K or more up to 10²¹ per cm³ at 300 K, up to 10²¹ at 600 K and up to 10²¹ at 900 K, and the second set's often at heavier doping and lower temperature too. Those values hang on the overlap, and on giving electrons and holes the same relaxation time. HSE06 gives these bands no gap.", "The bands have an overlap of 0.59 eV, against an overlap of 0.69 eV without spin–orbit coupling. A narrow gap or an overlap can change much with the method, and these results with it.", "Within 0.3 eV of their bottom, the conduction bands have minima at a point near k = (0.15, 0.15, 0) (6 valleys). Here k is in the reciprocal axes of the conventional cell. Valleys with a barrier of under 15 meV between them count as one.", "If the real crystal has a gap, even HSE06 may leave it too narrow or closed, since the structure was relaxed without one, which can move the bonds that set it.", "The undoped values hang on the overlap, and the coefficient above all on the assumption that electrons and holes have the same relaxation time. At 300, 600 and 900 K the two sets disagree even in its sign, so the bands alone don't settle it.", "The highest power factor is sought among the dopings of 10¹⁷ to 10²¹ per cm³ that give the coefficient the carriers' own sign, and leave the Fermi level within 0.5 eV of the overlap. At 600 and 900 K it is still rising at one of those limits. At 300, 600 and 900 K its coefficient is under 100 μV/K in size, so the carriers' own conduction of heat would leave a poor thermoelectric."]}, "run_times": {"this_property": ["r²SCAN+SOC single point with band energies, 7 runs (12 atoms, 432 k-points): from 39 s (bands at 32 k-points) to 53 s (bands at 106 k-points) on 16 vCPUs (AMD EPYC), summing to 5.7 min.", "BoltzTraP2, band interpolation and Boltzmann transport (12 atoms, 22 bands, 732 irreducible k-points): 36 s on 4 vCPUs (AMD EPYC).", "BoltzTraP2, band interpolation and search for valleys (12 atoms, 22 bands, 732 irreducible k-points): 21 s on 4 vCPUs (AMD EPYC).", "Together these used 94 vCPU-minutes."]}}